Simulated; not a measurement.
{"property": "binding energies and charge levels of a defect pair", "host": "zinc-blende GaAs", "formula": "GaAs", "space_group": "F-43m", "defect": "B on a site of Ga next to O on a site of As", "symbol": "B_Ga–O_As", "method": "The defects' values and the gaps are calculated by DFT, and not measured. The main ones are the hybrid HSE06's, with r²SCAN's beside them where those were obtained. The program is the DFT code, a plane-wave PAW code, at 420 eV, with one mean-value k-point in each supercell. In every functional the cell is held at r²SCAN's lattice, and the host's sites and the distances between them are r²SCAN's. At each charge r²SCAN relaxed many starts in the small cell (sites, bonds made or broken, spins and random moves), and the best of those in the main cell. HSE06 then relaxed the best few at the charges that might be stable, with further starts where a carrier might settle on one atom. In the main cell the lowest states' energies add r²SCAN's change from that k-point to a 2×2×2 mesh. Charged cells have Kumagai and Oba's correction (Phys. Rev. B 89, 195205), by our own code, with the static permittivity. Band edges are the perfect crystal's in the same functional, a hybrid's from a coarse mesh plus r²SCAN's change to a fine one, and they aren't shifted to the measured gap. As a check of the size, r²SCAN's lowest structures were relaxed again in the large cell. There is no spin–orbit coupling, dispersion term or vibrational energy. Each run's spin is collinear and fixed. Open shells with no net spin were tried only on dangling bonds in a covalent crystal, or where some moments had turned over by themselves. Holes on separate anions were mostly tried only with parallel spins, so their net spin is undecided.", "known_error": "Against 60 measured levels of pairs, most of them in Si and none a deep one in an oxide, this method's HSE06 missed by 0.09 eV on average and by at most 0.42, so close levels or spins may be in the wrong order, and 14 of the 60 came out metastable or at or beyond a band's edge. Against 18 measured binding energies HSE06 missed by 0.21 eV on average and by at most 0.74, nearly always binding too strongly. Other functionals' values weren't checked against measurements. Levels in wide-gap oxides and nitrides are probably less sure, since they move with the share of exact exchange. The large cell moved about 95% of r²SCAN's levels and bindings by 0.09 eV or less, though it tends to move a layered host's further. Searching 61 defects again, with three times the random moves, found a lower state in HSE06 for 5 of them, by 0.2 to 0.5 eV, and at 7 of 183 stable charges.", "definitions": "The two parts are nearest neighbours of their kinds of site, except where an atom has left its site and joins them, and an interstitial lies beside its partner or on an atom beside it. A binding energy is the separate parts' energy less the pair's, so it's positive where they attract. At a fixed charge the parts share it in the cheapest way that their counted states allow, which may leave a hole (h⁺) or an electron (e⁻) to the crystal. At a given Fermi level each has its own stable charge, and electrons come and go at that level. A neutral defect is the lowest of its neutral state and its charged ones with their carriers given to the crystal, at the band's edge or self-trapped. Each charge has the lowest sites, shape and spin that were found for it, so a level may join states on unlike sites. Levels are thermodynamic. Stable charges, structures and unlabelled values are HSE06's. A level at or just beyond an edge is of a localised state, and may lie inside the real gap, above all where HSE06's is too narrow. Another functional's values are for the same charges, from its own valence band, and may lie outside its own gap. They're left out where no such state was obtained in it, or its lowest isn't counted. A state isn't counted if a carrier has over 30% of its weight spread on the far half of the atoms, so shallow, hydrogen-like levels are missing, and such a donor or acceptor shows as charged across the gap. Nor is one in which the host breaks down at an extreme charge, by joining its anions with more holes than the parts bring or by further atoms leaving their sites, though most that have a milder charge's shape do count, as do most pairs with v_O at +2. Such states weren't searched in full. A state's energy is its cell's less the perfect cell's, with its electrons exchanged at the valence band's top and no reservoir for its atoms. Its nearest atoms are in Å from its middle. An atom's moment is the spin in its share of the cell, which can be a neighbour's dangling bond's. A small v is a vacancy.", "notes_with_values_in_HSE06_unless_they_name_another_method": ["Some of these results are doubtful; see the notes after them."], "band_gap_eV": {"HSE06": 1.35, "r2SCAN": 0.96}, "binding_energies": {"at_fixed_charge": [{"reaction": "B_Ga(0) + O_As(+1) → B_Ga–O_As(+1)", "binding_eV": {"HSE06": 0.14, "r2SCAN": 0.2, "r2SCAN_in_the_large_cell": 0.2}}, {"reaction": "B_Ga(0) + O_As(-1) → B_Ga–O_As(-1)", "binding_eV": {"HSE06": 0.72, "r2SCAN": 0.73, "r2SCAN_in_the_large_cell": 0.72}}, {"reaction": "B_Ga(0) + O_As(-1) + 2 e⁻ → B_Ga–O_As(-3)", "binding_eV": {"HSE06": 1.08}}], "by_fermi_level_in_HSE06": [{"fermi_level": "the valence band's top", "reaction": "B_Ga(0) + O_As(+1) → B_Ga–O_As(+1)", "binding_eV": {"HSE06": 0.14}}, {"fermi_level": "mid-gap", "reaction": "B_Ga(0) + O_As(+1) → B_Ga–O_As(+1)", "binding_eV": {"HSE06": 0.14}}, {"fermi_level": "the conduction band's bottom", "reaction": "B_Ga(0) + O_As(-1) + 2 e⁻ → B_Ga–O_As(-3)", "binding_eV": {"HSE06": 1.08}}], "between_neutral_defects_in_HSE06": {"binding_eV": {"HSE06": 0.21}, "with_their_carriers_in_the_crystal": []}, "further_apart_in_r2SCAN": {"charge": 1, "about": "Some pairings beyond nearest neighbours, on the nearest pair's kinds of site, each relaxed once at its spin, with no search. A negative energy means that it's bound more strongly.", "pairings": [{"sites_apart_Å": 4.7, "energy_above_the_nearest_pair_eV": {"r2SCAN": 0.09}}]}}, "stable_charges_in_HSE06": [1, -1, -3], "charge_transition_levels": [{"transition": "(+1/-1)", "above_valence_band_eV": {"HSE06": 0.69, "r2SCAN": 0.46, "r2SCAN_in_the_large_cell": 0.47}, "below_conduction_band_in_HSE06_eV": 0.66}, {"transition": "(-1/-3)", "above_valence_band_eV": {"HSE06": 1.17, "r2SCAN": 0.87, "r2SCAN_in_the_large_cell": 0.89}, "below_conduction_band_in_HSE06_eV": 0.18}], "levels_of_metastable_charges_between": [{"transition": "(+1/0)", "above_valence_band_eV": {"HSE06": 0.98, "r2SCAN": 0.69}, "below_conduction_band_in_HSE06_eV": 0.37}, {"transition": "(0/-1)", "above_valence_band_eV": {"HSE06": 0.4, "r2SCAN": 0.23}, "below_conduction_band_in_HSE06_eV": 0.95}, {"transition": "(-1/-2)", "above_valence_band_eV": {"HSE06": 1.3, "r2SCAN": 0.92}, "below_conduction_band_in_HSE06_eV": 0.05}, {"transition": "(-2/-3)", "above_valence_band_eV": {"HSE06": 1.04, "r2SCAN": 0.82}, "below_conduction_band_in_HSE06_eV": 0.31}], "parts_alone": {"B_Ga": {"stable_charges_in_HSE06": [0], "charge_transition_levels": []}, "O_As": {"stable_charges_in_HSE06": [1, -1], "charge_transition_levels": [{"transition": "(+1/-1)", "above_valence_band_eV": {"HSE06": 0.97, "r2SCAN": 0.73, "r2SCAN_in_the_large_cell": 0.72}, "below_conduction_band_in_HSE06_eV": 0.38}], "levels_of_metastable_charges_between": [{"transition": "(+1/0)", "above_valence_band_eV": {"HSE06": 1.04, "r2SCAN": 0.76, "r2SCAN_in_the_large_cell": 0.76}, "below_conduction_band_in_HSE06_eV": 0.31}, {"transition": "(0/-1)", "above_valence_band_eV": {"HSE06": 0.9, "r2SCAN": 0.7, "r2SCAN_in_the_large_cell": 0.69}, "below_conduction_band_in_HSE06_eV": 0.44}]}}, "states": [{"method": "HSE06, with r²SCAN's change to the finer mesh in its energy", "charge": 3, "stable_for_fermi_levels_eV": null, "net_spin_μB": 0, "structure": "One O lies 0.95 Å from a 4-fold site of Ga, with 1 B at 1.32 Å and 1 As at 1.85 Å. One B lies 0.53 Å from a 4-fold site of Ga, with 1 O at 1.32 Å and 2 As at 2.08 Å. A 4-fold site of As is empty, 2.61 Å from the O and 2.91 Å from the B. Those two atoms are 1.32 Å apart.", "energy_eV": {"HSE06": 7921.391}, "of_which_Kumagai_Oba_correction_eV": 0.521}, {"method": "HSE06, with r²SCAN's change to the finer mesh in its energy", "charge": 1, "stable_for_fermi_levels_eV": [0.0, 0.69], "net_spin_μB": 0, "structure": "One B lies 0.87 Å from a 4-fold site of Ga, with 1 O at 1.31 Å and 2 As at 2.14 Å. One O lies between the sites, with 1 B at 1.31 Å and 1 Ga at 1.97 Å. A 4-fold site of As is empty, 2.23 Å from the B and 1.15 Å from the O. Those two atoms are 1.31 Å apart.", "energy_eV": {"HSE06": 7920.564}, "of_which_Kumagai_Oba_correction_eV": 0.004, "nearest_atoms": ["B 0.85 -0.56 0.56", "O 0.14 0.23 -0.23", "Ga 0.62 1.58 -1.58", "As 1.78 -2.31 -0.25", "As 1.78 0.24 2.31", "Ga -2.71 -1.38 -2.01", "Ga -2.72 2.01 1.38", "As -0.84 -2.32 2.32", "Ga 3.31 -1.12 -1.76", "Ga 3.31 1.76 1.12"], "next_state_found": {"method": "HSE06, with r²SCAN's change to the finer mesh in its energy", "higher_by_eV": {"HSE06": 0.02}, "net_spin_μB": 0, "structure": "One O lies 0.59 Å from a 4-fold site of As, with 3 Ga at 1.99 Å. One B lies 0.67 Å from a 4-fold site of Ga, with 3 As at 2.05 Å. Those two atoms are 3.71 Å apart."}}, {"method": "HSE06, with r²SCAN's change to the finer mesh in its energy", "charge": 0, "stable_for_fermi_levels_eV": null, "net_spin_μB": 1, "structure": "One O lies 0.63 Å from a 4-fold site of As, with 3 Ga at 1.98 Å. One B lies 0.49 Å from a 4-fold site of Ga, with 3 As at 2.06 Å. Those two atoms are 3.58 Å apart. Its largest moments, in μB, are 0.60 on B.", "energy_eV": {"HSE06": 7921.539}, "of_which_Kumagai_Oba_correction_eV": 0}, {"method": "HSE06, with r²SCAN's change to the finer mesh in its energy", "charge": -1, "stable_for_fermi_levels_eV": [0.69, 1.17], "net_spin_μB": 0, "structure": "One O lies between the sites, with 1 B at 1.31 Å and 1 Ga at 1.96 Å. One B lies 0.96 Å from a 4-fold site of Ga, with 1 O at 1.31 Å and 2 As at 2.12 Å. A 4-fold site of As is empty, 1.36 Å from the O and 2.37 Å from the B. Those two atoms are 1.31 Å apart. Of the host's other atoms, these have drawn together: Ga–Ga from 4.01 to 2.76 Å.", "energy_eV": {"HSE06": 7921.936}, "of_which_Kumagai_Oba_correction_eV": 0.16, "nearest_atoms": ["O 0.23 -0.24 0.24", "B 0.89 0.56 -0.56", "Ga 0.56 -1.60 1.60", "Ga -2.62 0.66 1.29", "Ga -2.62 -1.29 -0.66", "As 1.71 2.34 0.23", "As 1.71 -0.23 -2.34", "As -0.96 2.33 -2.33", "Ga 3.20 1.12 1.76", "Ga 3.20 -1.76 -1.12", "As 1.81 -0.28 3.20", "As 1.81 -3.20 0.28"], "next_state_found": {"method": "HSE06", "higher_by_eV": {"HSE06": 0.35}, "net_spin_μB": 0, "structure": "One O lies 0.80 Å from a 4-fold site of As, with 1 B at 1.23 Å and 1 Ga at 2.06 Å. One B lies 0.59 Å from a 4-fold site of As, with 1 O at 1.23 Å and 1 Ga at 2.08 Å. A 4-fold site of Ga is empty, 2.77 Å from the O and 2.71 Å from the B. Those two atoms are 1.23 Å apart."}}, {"method": "HSE06, with r²SCAN's change to the finer mesh in its energy", "charge": -2, "stable_for_fermi_levels_eV": null, "net_spin_μB": 1, "structure": "One B lies 0.44 Å from a 4-fold site of As, with 1 O at 1.26 Å and 2 Ga at 2.21 Å. One O lies 0.92 Å from a 4-fold site of As, with 1 B at 1.26 Å and 1 Ga at 1.90 Å. A 4-fold site of Ga is empty, 2.80 Å from the B and 2.62 Å from the O. Those two atoms are 1.26 Å apart. Its largest moments, in μB, are 0.20 on B, 0.16 on O, 0.15 on Ga and 0.15 on Ga.", "energy_eV": {"HSE06": 7923.236}, "of_which_Kumagai_Oba_correction_eV": 0.493}, {"method": "HSE06, with r²SCAN's change to the finer mesh in its energy", "charge": -3, "stable_for_fermi_levels_eV": [1.17, 1.35], "net_spin_μB": 0, "structure": "One B lies 0.35 Å from a 4-fold site of As, with 1 O at 1.30 Å and 2 Ga at 2.12 Å. One O lies between the sites, with 1 B at 1.30 Å and 1 Ga at 1.84 Å. A 4-fold site of Ga is empty, 2.72 Å from the B and 2.52 Å from the O. Those two atoms are 1.30 Å apart.", "energy_eV": {"HSE06": 7924.272}, "of_which_Kumagai_Oba_correction_eV": 0.998, "nearest_atoms": ["B 1.00 -0.40 -0.39", "O -0.24 -0.67 -0.68", "Ga -1.02 -1.86 -1.85", "Ga 2.03 -1.59 1.02", "Ga 2.04 1.02 -1.57", "As -2.00 2.29 -0.18", "As -2.01 -0.20 2.30", "As 0.53 2.29 2.29", "As -2.28 -0.32 -3.23", "As -2.28 -3.24 -0.31"]}], "search": {"charges_tried": [-5, -4, -3, -2, -1, 0, 1, 2, 3], "r2SCAN_relaxations_in_the_small_cell": 572, "r2SCAN_relaxations_in_the_main_cell": 44, "HSE06_relaxations": 17}, "host_crystal": {"lattice": "relaxed in r²SCAN", "primitive_cell_Å": ["2.8335 -2.8335 0.0000", "-2.8335 0.0000 -2.8333", "2.8335 2.8335 0.0000"], "atoms_Å": ["Ga 0.0000 0.0000 0.0000", "As 1.4167 -1.4167 -1.4167"], "static_permittivity_in_r2SCAN_xx_yy_zz": [13.6, 13.6, 13.6], "supercells": {"small": {"atoms": 64, "nearest_image_Å": 11.3}, "main": {"atoms": 216, "nearest_image_Å": 17.0, "matrix": [[3, 6, 3], [3, 0, 3], [3, 0, -3]], "k_point": [0.23, -0.23, -0.25]}, "large": {"atoms": 440, "nearest_image_Å": 23.7}}}, "notes_on_the_results": {"notes_with_values_in_HSE06_unless_they_name_another_method": ["B_Ga–O_As(-3) has rearranged so that the B lies 0.35 Å from a site of As, so its binding and levels aren't those of a plain pair on nearest sites.", "O_As(-1) has more of the host's atoms off their sites than at +1, so its further carriers may be held by the rearranged host as much as by the defect."]}, "run_times": ["search of many r²SCAN relaxations, four at a time, in the small cell, 12 runs (64 atoms): 1,028 to 3,819 s each on 16 vCPUs (AMD EPYC).", "r²SCAN relaxation, in the main cell: 72 s on 32 vCPUs (AMD EPYC).", "r²SCAN relaxation, in the main cell, 45 runs: 6 to 28 s each on one H100.", "HSE06 band edges, in the primitive cell (2 atoms): 15 s on 32 vCPUs (AMD EPYC).", "r²SCAN band edges, in the primitive cell, 2 runs (2 atoms): 6 to 25 s each on 32 vCPUs (AMD EPYC).", "HSE06 relaxation, in the main cell, 18 runs: 16 to 63 s each on one H100.", "r²SCAN single point, in the main cell on 2×2×2 k-points: 273 s on 32 vCPUs (AMD EPYC).", "r²SCAN single point, in the main cell on 2×2×2 k-points, 24 runs: 10 to 20 s each on one H100.", "r²SCAN single point, in the main cell, 9 runs: 5 to 8 s each on one H100.", "r²SCAN relaxation, in the large cell, 4 runs: 14 to 21 s each on one H100."]}